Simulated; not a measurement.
{"material": "amorphous Ag₂₁Sb₇S₇₂", "nominal_atomic_percent": {"Ag": 21.0, "S": 72.0, "Sb": 7.0}, "how_its_cells_were_made": "The learned potential PET-MAD-S 1.6 cooled 6 melts of about 100 atoms (starting temperature 800 to 1000 K) at 9.2 to 11 K/ps, under 1 GPa and with its pressure corrected to DFT's, to 45% of their starting temperature, and then to 300 K in a few ps. VASP, in r²SCAN+rVV10 without spin, then relaxed each glass's atoms and volume at 0 K. The melts were cooled under a load, which was chosen to bring six trial glasses near their measured densities. So fast a quench leaves more disorder than a real glass has, and the composition may really crystallise or unmix.", "cell": "Number 3 of 6. One cell's values scatter about the glass's.", "atoms_in_the_cell": {"Ag": 21, "S": 72, "Sb": 7}, "structure": {"method": "A learned potential's quench, last relaxed in r²SCAN+rVV10 by our DFT code.", "cubic_cell_side_angstrom": 13.119, "positions_angstrom": {"Ag": [[9.22, 7.26, 11.78], [2.26, 8.93, 10.23], [1.79, 2.03, 2.16], [5.32, 11.31, 12.66], [4.79, 5.71, 6.9], [0.39, 12.85, 0.41], [8.21, 11.03, 3.85], [8.94, 9.96, 1.14], [5.24, 0.25, 1.8], [11.93, 8.33, 7.84], [0.94, 6.16, 5.28], [4.67, 3.87, 12.49], [1.62, 2.96, 10.31], [12.49, 3.31, 4.75], [9.87, 3.58, 12.41], [10.91, 11.42, 7.68], [12.18, 7.29, 1.46], [6.89, 1.83, 11.13], [5.8, 6.56, 12.93], [12.25, 2.2, 8.84], [0.25, 8.97, 3.71]], "S": [[5.93, 4.46, 9.27], [2.7, 9.03, 4.16], [10.41, 3.11, 3.49], [9.39, 8.19, 8.28], [8.83, 11.69, 6.19], [1.2, 3.84, 6.39], [2.02, 11.66, 10.68], [2.8, 12.49, 4.41], [11.31, 4.96, 7.08], [5.58, 8.14, 7.6], [7.17, 3.97, 4.89], [8.52, 7.11, 6.77], [0.71, 12.72, 9.54], [12.54, 6.44, 10.89], [0.53, 10.52, 1.39], [10.69, 12.24, 0.0], [1.25, 11.16, 6.98], [7.65, 0.86, 1.2], [0.26, 6.27, 12.67], [12.1, 3.06, 0.2], [9.11, 0.26, 2.61], [7.03, 6.83, 10.81], [4.01, 6.81, 1.49], [2.56, 9.82, 7.67], [4.61, 9.78, 10.47], [12.83, 0.8, 5.7], [2.05, 9.48, 0.47], [2.73, 4.85, 11.39], [7.58, 10.39, 12.29], [2.78, 6.19, 8.32], [7.6, 7.7, 1.42], [0.03, 1.85, 12.14], [11.76, 6.65, 6.01], [5.81, 11.59, 3.52], [13.01, 8.3, 10.04], [6.88, 11.9, 8.83], [3.34, 6.44, 10.2], [5.02, 0.25, 11.16], [1.7, 1.14, 8.64], [12.39, 1.11, 2.39], [12.77, 10.19, 6.2], [10.87, 8.63, 12.97], [6.01, 5.63, 4.71], [7.39, 3.89, 12.41], [8.83, 1.53, 9.38], [3.13, 7.2, 5.06], [13.11, 4.41, 7.97], [4.54, 2.91, 6.67], [6.15, 9.26, 6.05], [0.12, 5.5, 2.86], [10.98, 8.35, 3.55], [1.51, 4.49, 1.76], [5.85, 2.34, 5.26], [2.55, 1.38, 4.42], [11.27, 0.74, 7.01], [9.28, 1.59, 4.18], [5.03, 3.2, 1.83], [10.31, 10.72, 10.01], [10.43, 2.06, 10.52], [3.04, 0.42, 0.65], [8.66, 6.17, 2.18], [3.47, 1.38, 12.0], [7.47, 12.83, 7.09], [12.09, 13.0, 3.94], [4.65, 12.07, 5.21], [8.07, 8.38, 5.3], [3.77, 10.37, 1.21], [10.09, 5.54, 0.88], [5.37, 2.65, 8.62], [8.11, 4.63, 8.85], [10.41, 10.23, 3.0], [8.55, 2.99, 7.85]], "Sb": [[4.82, 8.81, 2.88], [4.16, 11.79, 9.08], [7.5, 3.39, 1.71], [7.05, 8.96, 9.62], [12.04, 10.47, 11.9], [8.94, 12.24, 11.41], [3.77, 5.05, 3.21]]}}, "density": {"method": "The volume that VASP's r²SCAN+rVV10 gave after the learned potential's quench.", "known_error": "It was about 4% under the measured density in 32 chalcogenide glasses and films.", "g_per_cm3": 3.99}, "thermal_conductivity": {"method": "Calculated by the harmonic theory of Allen and Feldman, in r²SCAN+rVV10 without spin, by our plane-wave PAW DFT code. That relaxed the cell's atoms again at its volume, to 0.003 eV/Å, and found its force constants by perturbation theory, at 420 eV and Γ. They were interpolated to 4×4×4 wavevectors. The long-ranged forces of the Born charges are left out in this cell, where the filled and empty levels at that k-point, which may be a defect's, lie within 0.5 eV, and the levels there are smeared by 0.05 eV. A mode's diffusivity sums its couplings to the others by the heat flux, and we gave that sum's delta function a Gaussian's standard deviation of 0.5 meV, which is four spacings of the lower half of the modes. The modes have Bose–Einstein statistics, and the structure is frozen at every temperature. Anharmonicity, the long free paths of sound waves, any electrons' heat and a film's interfaces are left out.", "known_error": "It usually reads low, and it failed its check on changes. For about 35 chalcogenide glasses and films at room temperature, it gave a median of about 0.75 of the measured value, and 0.6 to 1.15 for eight in ten. Most bulk selenides read about 0.7, as did Ge₂Sb₂Te₅, the best-measured film, while one laboratory's films and two Te-rich glasses mostly read high. It followed the changes among bulk Ge–Ga–Se glasses, but among like tellurides it did worse than assuming none. Other temperatures are unchecked, and many such glasses soften or crystallise below 600 K.", "at_300_k_w_per_m_k": 0.214, "along_x_y_and_z_at_300_k_w_per_m_k": [0.226, 0.204, 0.211], "by_temperature_w_per_m_k": {"100 K": 0.183, "150 K": 0.2, "200 K": 0.208, "250 K": 0.211, "300 K": 0.214, "400 K": 0.216, "500 K": 0.217, "600 K": 0.218}}, "run_times": ["r²SCAN+rVV10 relaxation, perturbation theory and Allen–Feldman sums in our DFT code (100 atoms): 683 s on 16 vCPUs (AMD EPYC)."]}